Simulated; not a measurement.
{"formula": "AcMgGeBr", "space_group": "R-3m", "property": "refractive index and optical absorption", "method": {"name": "r²SCAN+rVV10 by independent particles, moved to HSE06's gap, without excitons, local fields, phonons or spin–orbit coupling", "program": "dft", "known_error": "In our tests on 54 crystals with direct gaps over 1.2 eV, it missed the refractive index measured below the gap by 3% on average, while Abbe numbers were about a quarter too high, and absorption near the edge was often only half the measured."}, "notes": ["Local fields would lower the index and the absorption most for light polarised perpendicular to its layers. In our tests on four layered semiconductors, that index less the one within the layers was 0.2 to 0.6 too high, so a large birefringence may be half the real one, and a small one many times too small or of the wrong sign.", "The onsets share the error of HSE06's gap. In our tests on 150 semiconductors to which it gave 1 to 4 eV, HSE06 missed the measured gap by 0.3 eV on average, and was up to about 1 eV too narrow in ionic ones.", "Coordinates of k are in the reciprocal axes of the conventional cell.", "The remaining notes are on the crystal's structure and ground state.", "The gap in r²SCAN+rVV10 is typically 20 to 30% too narrow, by our tests."], "structure": {"cell": {"a": 4.559, "c": 40.787}, "sites": [["Ac", "6c", 0, 0, 0.0869], ["Mg", "6c", 0, 0, 0.3108], ["Ge", "6c", 0, 0, 0.3786], ["Br", "6c", 0, 0, 0.2013]], "relaxed_in": "r²SCAN+rVV10", "starting_structure": "a calculated one from the Alexandria database"}, "values": {"refractive_index_at_long_wavelengths": 3.02, "electronic_permittivity": 9.14, "refractive_index_at_589_nm": 4.08, "refractive_index_at_589_nm_by_polarisation": {"across c": 3.97, "along c": 4.27}, "birefringence_at_long_wavelengths": 0.185, "birefringence_at_589_nm": 0.297, "abbe_number": null, "onset_of_direct_absorption_at_1_per_μm_eV": 1.56, "onset_above_band_gap_eV": 0.21, "onset_of_direct_absorption_at_10_per_μm_eV": 2.08, "direct_absorption_at_589_nm_per_μm": 12, "efficiency_of_an_ideal_solar_cell_0.5_μm_thick_by_direct_absorption_percent": 25.8}, "ground_state": {"method": "r²SCAN+rVV10", "program": "dft", "energy_above_hull_meV_per_atom": 1, "magnetic_order": "none"}, "notes_on_the_results": {"notes": ["Every transition is moved up by 0.26 eV, which makes the least direct gap 1.56 eV, as in HSE06. The band gap in HSE06 is 1.36 eV, and without phonons nothing is absorbed between the two.", "The transition across r²SCAN+rVV10's least direct gap, at the zone-boundary point k = (0.5, 0, 0.5), is weak: its Kane energy 2|p|²/m is 0.59 eV, as a mean over polarisations (0.88 across c and 0.00 along c). The first transition at that point whose mean Kane energy is 1 eV or more lies 0.53 eV higher.", "Some polarisation reaches 1 per μm at 1.56 eV, and at 2.04 eV all of them do, a spread of 0.49 eV. By axis, it is first reached at 1.56 eV across c and 2.04 eV along c.", "Up to 9 eV, the mean ε₂, smoothed by 0.1 eV, has peaks of 15 at 2.5 eV and 3.1 at 8.1 eV.", "Light of 589 nm lies above the direct gap, so the index there is the real part of a complex one, which we haven't tested and which can change fast with the wavelength. The mean index doesn't rise from 656 nm to 486, where it is 3.67 and 3.66, so it has no Abbe number.", "Sunlight (AM1.5G) offers 34.4 mA/cm² above the band gap of 1.36 eV, of which a film 500 nm thick on a mirror, with no reflection at its front, absorbs 26.6 by direct transitions. With only the radiative loss of a perfect absorber with that gap, a film's efficiency would be 25.8%.", "Spin–orbit coupling, which is left out, narrows the band gap by 0.05 eV, but hardly changes the least direct one."]}, "run_times": {"this_property": ["HSE06 single point with band energies (8 atoms, 100 k-points, bands at 2 k-points): 49 s on 32 vCPUs (Intel Xeon).", "r²SCAN+rVV10 single point with independent-particle optics, 2 runs (8 atoms, 100 k-points): 46 s (1 k-point for the optics, 38 empty bands) and 3.8 min (68 empty bands, k·p interpolation between the k-points) on 4 vCPUs.", "Together these used 44 vCPU-minutes."]}}